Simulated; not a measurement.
{"formula": "LaY2Ag6", "space_group": "P6/mmm", "property": "optical response and colour of a metal", "method": {"name": "r²SCAN", "program": "dft", "known_error": "In our tests on 21 metals, its reflectance near 633 nm missed the measured one by 4 percentage points in the median, but by 19 to 28 in copper, TiN and AuAl₂, and in an earlier test by 38 in VN."}, "notes": ["The spectrum is that of independent particles, without local fields or spin–orbit coupling. The free electrons' damping isn't calculated, but taken as 0.1 eV. The transitions between bands are smeared by 0.1 eV, and their lifetimes, which would smooth peaks and dips, are left out.", "A reflectance is a flat surface's at normal incidence, and the colour is that of its mirror reflection in daylight. They and ε are means over polarisations. The film is free-standing and has that mean ε, and the sunlight is AM1.5G. The sphere is far smaller than the wavelength, and a value for a range is a mean over photon energy.", "r²SCAN puts the filled d bands of Ag too high, so any transitions from them begin too low, in a true metal by some tenths of an eV. r²SCAN misplaces the f levels of La, so the transitions from or to them are unreliable.", "The lowest plasmon is taken as the first energy at which ε₁ rises through zero with an ε₂ under 2, or under 5 if that zero is sharp. The strongest peak of energy loss can lie far higher. Over 8 eV ε₁ often grazes zero, so the plasmon can be many eV wide, and another zero could have counted. Its energy hasn't been tested against measurement."], "values": {"unscreened_plasma_energy_of_free_electrons_eV": 4.53, "least_unscreened_plasma_energy_over_polarisations_eV": 3.83, "polarisation_of_plasmon_and_onset": "across c", "lowest_plasmon_eV": 10.17, "interband_onset_eV": null, "reflectance_percent": {"450 nm": 48, "550 nm": 64, "633 nm": 72, "650 nm": 74}, "permittivity_at_633_nm": {"ε1": -11, "ε2": 9.3}, "interband_ε2": {"0.5 eV": 70, "0.75 eV": 43, "1 eV": 40, "1.25 eV": 28, "1.5 eV": 23, "2 eV": 8.8, "3 eV": 6.6, "5 eV": 5.5}, "plasmonic_quality_−ε1/ε2_at_633_nm": 1.2, "colour_CIELAB": {"L*": 84, "a*": 0, "b*": 14, "C*": 14}, "sunlight_absorbed_by_an_opaque_piece_percent": 31, "daylight_through_a_10_nm_film_percent": 42, "width_of_hyperbolic_range_eV": 0.0, "absorption_of_a_small_sphere_in_water_um2_per_um3": {"400 to 700 nm": 34, "700 to 1350 nm": 3.8}, "mean_interband_ε2_from_800_to_2500_nm": 38}, "structure": {"cell": {"a": 8.222, "c": 3.512}, "sites": [["La", "1a", 0, 0, 0], ["Y", "2c", "1/3", "2/3", 0], ["Ag", "6k", 0.3363, 0, 0.5]], "relaxed_in": "r²SCAN", "starting_structure": "a calculated one from the Alexandria database"}, "ground_state": {"method": "r²SCAN", "program": "dft", "energy_above_hull_meV_per_atom": 53, "magnetic_order": "none"}, "notes_on_the_results": {"notes": ["The free electrons' plasma energy is 4.53 eV (4.8 across c and 3.8 along c). The plasmon is given for light polarised across c, where the crystal conducts best. That polarisation's ε₁ first rises through zero at 4.04 eV, but with an ε₂ of 3.3 that is too damped to count as a plasmon. With such a loss a zero counts only if its width is under a fifth of its energy, and this one's width is 0.95 eV. The lowest zero that is sharp, or has little loss, is the plasmon at 10.17 eV.", "Up to 8 eV, the mean ε₂ of the transitions between bands has a local peak of 6.9 at 5.6 eV. For light polarised across c, the ε₂ of the transitions between bands is already over 1 at 0.3 eV, the lowest energy that is looked at, so no onset is given. A clear window, in which it stays under 1 just above the plasmon, is looked for only where the plasmon lies under 5 eV.", "At 633 nm, depending on the polarisation, it reflects 75% across c and 66% along c, a contrast of 10 points by the unrounded values.", "Between 0.5 and 5 eV, a small sphere of it in water absorbs with its most prominent peak at 3.94 eV, where its cross-section for each volume is 78 μm² per μm³ and ε is −2.1 + 3.9i for the polarisation that absorbs most. The sphere's plasmon needs ε₁ near −3.5 and a small ε₂.", "From 4.78 eV to 5.15 eV, ε₁ is negative for one polarisation and positive for another, and that is the widest of several such stretches. But to count as hyperbolic it has to be larger in size than ε₂ in both, and no such range is 0.05 eV wide. Within that stretch it comes nearest at 4.96 eV, where ε is 2.8 + 5.7i across c and −0.27 + 4.7i along c."]}, "run_times": {"this_property": ["r²SCAN single point with independent-particle optics (9 atoms, 324 k-points, 157 bands, k·p interpolation between the k-points): 92 s on 4 vCPUs (AMD EPYC)."]}}